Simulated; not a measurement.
{"material": "amorphous Zr₀.₇B₀.₃O₁.₃₅N₀.₃₄ on 4H-SiC", "family": "amorphous insulators on GaN and silicon carbide", "design": {"channel": "4H-SiC", "host": "Zr", "guest": "B", "share": 0.3, "nitrogen": 0.2}, "what": "one cell of amorphous Zr₀.₇B₀.₃O₁.₃₅N₀.₃₄", "formula": "Zr28B12N14O53", "method": "Quenched from the melt with the learned potential PET-MAD, which also gave the vibrations, and relaxed with its cell in r²SCAN (our DFT code). The gap with vibrations is from one snapshot, so its difference from the gap at rest is noisy. A gap is at Γ. It passes over one filled level for every 20 anions, and up to as many empty ones that are spread over fewer than ten atoms. The optical permittivity is from r²SCAN in VASP.", "check_against_measurements": {"summary": "Barriers for holes were compared with 18 photoemission values from three groups, mostly of simple oxides on GaN. A change of insulator within one group's values was 0.63 eV off, against 1.03 eV for predicting no change, but among the metal oxides alone it was hardly better than predicting no change. Barriers for electrons failed the same check (1.6 eV off, no better than no change), and oxynitrides, the interface's own dipole and the other properties are unchecked.", "properties": {"barrier for holes": {"bar": "missed, with an error in a change of 0.63 eV, where 0.5 was allowed and predicting no change gives 1.03", "least_change_taken_as_resolved": "0.65 eV"}}, "failed": {"barrier for electrons": "an error in a change of 1.63 eV, against a bar of 0.50 and 1.60 for predicting no change"}}, "known_limit": "Against 12 measured cases on GaN and SiC, ten of this method's conduction edges were within about 0.8 eV, as often high as low. MgO's was about 3 eV too low, and that of an oxide of Al and Ti 1.5 eV too high. So a change in the barrier for electrons between insulators was no better than predicting none.", "caveats": ["By our own rule, a cell is partly crystallised if its cations' strongest Bragg peak is over half a perfect crystal's. Glassy ones have 0.15 to 0.4 of it, and some lie between.", "The hybrid's gaps of these glasses can miss those of real films by about 2 eV either way. Silica's is 9.9 eV against a measured 8.9 (Afanas'ev and Stesmans, 2000), and MgO's barriers on GaN are 2.3 eV for holes and 0.1 for electrons, against a measured 1.2 and 2.8 (Supardan and colleagues, 2019)."], "quench_ps": 14.1, "partly_crystallised": false, "density_g_cm3": 4.47, "optical_permittivity_zz": 4.378, "gap_ev": {"r2scan": 3.414, "hse06": 4.286, "dielectric_dependent_pbe0": 4.864, "dielectric_dependent_pbe0_with_vibrations": 4.721}, "cations": {"B": {"anions_around": 3.0, "median_bond_angstrom": 1.393}, "Zr": {"anions_around": 6.107, "median_bond_angstrom": 2.137}}, "largest_force_left_ev_angstrom": 0.027, "structure_from_learned_potential": {"lattice_angstrom": [[11.246, 0.0, 0.0], [0.0, 11.246, 0.0], [0.0, 0.0, 11.246]], "sites_fractional": [["O", 0.8103, 0.3107, 0.6306], ["Zr", 0.0682, 0.5295, 0.3705], ["O", 0.1031, 0.4656, 0.014], ["O", 0.196, 0.124, 0.8557], ["B", 0.2706, 0.0404, 0.91], ["B", 0.7692, 0.0085, 0.9291], ["B", 0.5884, 0.954, 0.8314], ["Zr", 0.0527, 0.4244, 0.6383], ["Zr", 0.8602, 0.9503, 0.3227], ["Zr", 0.8723, 0.6002, 0.838], ["N", 0.9569, 0.4252, 0.4794], ["O", 0.0298, 0.2053, 0.345], ["O", 0.7221, 0.8803, 0.6028], ["O", 0.0662, 0.6692, 0.8678], ["O", 0.9164, 0.6668, 0.5812], ["O", 0.0356, 0.938, 0.3083], ["O", 0.3011, 0.6765, 0.9796], ["Zr", 0.7421, 0.2773, 0.7969], ["O", 0.4964, 0.9424, 0.1586], ["O", 0.8786, 0.9914, 0.9851], ["O", 0.6671, 0.98, 0.3604], ["O", 0.2785, 0.2457, 0.399], ["O", 0.2392, 0.7262, 0.753], ["Zr", 0.2991, 0.0565, 0.4146], ["O", 0.8054, 0.3421, 0.0888], ["N", 0.3626, 0.2532, 0.6365], ["O", 0.6935, 0.1267, 0.7092], ["O", 0.8757, 0.7961, 0.4301], ["O", 0.1933, 0.4642, 0.5199], ["N", 0.6171, 0.5472, 0.1601], ["O", 0.4242, 0.7592, 0.6346], ["O", 0.0535, 0.2409, 0.6169], ["Zr", 0.6612, 0.1641, 0.3056], ["Zr", 0.7422, 0.7206, 0.5456], ["Zr", 0.1457, 0.6336, 0.0352], ["Zr", 0.6724, 0.0414, 0.561], ["O", 0.4621, 0.0738, 0.3382], ["N", 0.7256, 0.7014, 0.7497], ["O", 0.8164, 0.8435, 0.1834], ["Zr", 0.87, 0.1837, 0.0614], ["O", 0.5663, 0.2035, 0.1692], ["Zr", 0.4094, 0.3549, 0.7767], ["Zr", 0.4991, 0.8788, 0.341], ["O", 0.5615, 0.2557, 0.8842], ["N", 0.3116, 0.8761, 0.3674], ["O", 0.8734, 0.6264, 0.0215], ["O", 0.5916, 0.3707, 0.7019], ["Zr", 0.1591, 0.2479, 0.2344], ["B", 0.3673, 0.3948, 0.0892], ["N", 0.7061, 0.9164, 0.8607], ["Zr", 0.3563, 0.3758, 0.4895], ["Zr", 0.6037, 0.5557, 0.7389], ["B", 0.5976, 0.1447, 0.9121], ["N", 0.7834, 0.3282, 0.379], ["O", 0.1946, 0.6319, 0.2221], ["Zr", 0.9252, 0.2296, 0.4812], ["Zr", 0.1581, 0.8113, 0.2991], ["O", 0.5201, 0.4164, 0.413], ["Zr", 0.6654, 0.3658, 0.5234], ["O", 0.8166, 0.1057, 0.2199], ["O", 0.5294, 0.0473, 0.8794], ["Zr", 0.2941, 0.6236, 0.5889], ["Zr", 0.9105, 0.8173, 0.0452], ["O", 0.3279, 0.0687, 0.0101], ["N", 0.7193, 0.125, 0.9485], ["O", 0.1915, 0.3499, 0.7788], ["Zr", 0.3819, 0.7826, 0.8469], ["B", 0.8689, 0.4272, 0.3782], ["O", 0.6691, 0.5506, 0.5647], ["O", 0.4936, 0.7985, 0.0005], ["B", 0.1364, 0.6656, 0.7693], ["O", 0.736, 0.4779, 0.8449], ["N", 0.081, 0.7078, 0.4331], ["O", 0.5206, 0.8854, 0.7535], ["Zr", 0.7896, 0.5075, 0.1407], ["B", 0.965, 0.7258, 0.4847], ["Zr", 0.2075, 0.168, 0.6805], ["B", 0.4816, 0.8648, 0.6342], ["B", 0.762, 0.8068, 0.8163], ["Zr", 0.5157, 0.5897, 0.3205], ["O", 0.2461, 0.0867, 0.2393], ["O", 0.4057, 0.4226, 0.976], ["N", 0.3657, 0.5009, 0.1686], ["O", 0.973, 0.4538, 0.7978], ["B", 0.4841, 0.8275, 0.1183], ["O", 0.912, 0.2491, 0.8835], ["N", 0.8929, 0.5187, 0.2916], ["Zr", 0.4769, 0.602, 0.0488], ["N", 0.1784, 0.4265, 0.2697], ["N", 0.398, 0.5008, 0.668], ["O", 0.8381, 0.0724, 0.4765], ["O", 0.325, 0.286, 0.1247], ["B", 0.2526, 0.5165, 0.225], ["O", 0.2145, 0.0368, 0.5697], ["O", 0.1189, 0.5945, 0.6743], ["O", 0.5985, 0.7277, 0.4117], ["O", 0.8762, 0.7912, 0.8613], ["Zr", 0.4103, 0.115, 0.1556], ["O", 0.4982, 0.6246, 0.8626], ["O", 0.4988, 0.9435, 0.5453], ["Zr", 0.0738, 0.3247, 0.9146], ["O", 0.2901, 0.9318, 0.8591], ["O", 0.0727, 0.788, 0.1078], ["O", 0.3635, 0.5864, 0.4269], ["O", 0.6089, 0.1978, 0.4796], ["O", 0.0518, 0.227, 0.0767], ["N", 0.4673, 0.7356, 0.2054]]}, "structure_after_r2scan": {"lattice_angstrom": [[11.015, 0.131, -0.43], [0.131, 11.221, 0.109], [-0.43, 0.109, 11.225]], "sites_fractional": [["O", 0.8141, 0.294, 0.6318], ["Zr", 0.0716, 0.5245, 0.3765], ["O", 0.1029, 0.46, 0.0167], ["O", 0.1739, 0.1369, 0.8778], ["B", 0.2514, 0.0405, 0.9105], ["B", 0.7704, 0.0091, 0.9346], ["B", 0.5827, 0.964, 0.8313], ["Zr", 0.0631, 0.4198, 0.6497], ["Zr", 0.8607, 0.9433, 0.3266], ["Zr", 0.8776, 0.5975, 0.843], ["N", 0.9549, 0.4262, 0.4858], ["O", 0.0324, 0.2132, 0.3486], ["O", 0.7134, 0.8772, 0.6001], ["O", 0.0696, 0.6651, 0.8666], ["O", 0.9383, 0.667, 0.6042], ["O", 0.0385, 0.9295, 0.306], ["O", 0.2966, 0.6904, 0.9589], ["Zr", 0.742, 0.2735, 0.7958], ["O", 0.5053, 0.9427, 0.1511], ["O", 0.8832, 0.9902, 0.9966], ["O", 0.6737, 0.9777, 0.3636], ["O", 0.2972, 0.2327, 0.4006], ["O", 0.2139, 0.7564, 0.7378], ["Zr", 0.3206, 0.0522, 0.4286], ["O", 0.7969, 0.3365, 0.0932], ["N", 0.3571, 0.2482, 0.6379], ["O", 0.6861, 0.1211, 0.713], ["O", 0.8883, 0.7925, 0.4447], ["O", 0.1913, 0.4652, 0.5255], ["N", 0.6074, 0.5458, 0.1621], ["O", 0.4105, 0.7762, 0.6281], ["O", 0.0655, 0.2354, 0.6235], ["Zr", 0.6544, 0.1656, 0.2976], ["Zr", 0.7534, 0.7179, 0.5543], ["Zr", 0.1599, 0.6243, 0.0376], ["Zr", 0.6836, 0.0456, 0.5604], ["O", 0.4725, 0.073, 0.3231], ["N", 0.7241, 0.7034, 0.7498], ["O", 0.8161, 0.8357, 0.1894], ["Zr", 0.8732, 0.1822, 0.0712], ["O", 0.5536, 0.2024, 0.1539], ["Zr", 0.4031, 0.3594, 0.7714], ["Zr", 0.508, 0.8791, 0.3298], ["O", 0.5571, 0.2628, 0.8794], ["N", 0.321, 0.8772, 0.3617], ["O", 0.8737, 0.6239, 0.0261], ["O", 0.5969, 0.3713, 0.6924], ["Zr", 0.1641, 0.248, 0.2467], ["B", 0.3493, 0.3983, 0.0713], ["N", 0.7032, 0.9187, 0.8646], ["Zr", 0.35, 0.3831, 0.4786], ["Zr", 0.5988, 0.556, 0.7333], ["B", 0.5946, 0.1511, 0.9133], ["N", 0.7803, 0.3267, 0.3771], ["O", 0.1779, 0.6213, 0.2317], ["Zr", 0.9312, 0.2258, 0.4848], ["Zr", 0.1651, 0.8053, 0.302], ["O", 0.5142, 0.4234, 0.4067], ["Zr", 0.6696, 0.366, 0.5208], ["O", 0.8137, 0.102, 0.2251], ["O", 0.5226, 0.0544, 0.8836], ["Zr", 0.286, 0.6366, 0.578], ["Zr", 0.9118, 0.8129, 0.0539], ["O", 0.3, 0.0185, 0.0213], ["N", 0.7204, 0.1272, 0.9495], ["O", 0.2049, 0.3445, 0.7904], ["Zr", 0.3704, 0.7989, 0.8321], ["B", 0.8672, 0.4245, 0.3794], ["O", 0.6788, 0.5503, 0.5661], ["O", 0.4878, 0.8077, 0.9898], ["B", 0.1404, 0.6667, 0.7721], ["O", 0.7379, 0.4774, 0.8489], ["N", 0.099, 0.6996, 0.4536], ["O", 0.5116, 0.9015, 0.7474], ["Zr", 0.7831, 0.5042, 0.1345], ["B", 0.9831, 0.722, 0.5044], ["Zr", 0.2208, 0.1461, 0.6921], ["B", 0.4727, 0.8795, 0.6279], ["B", 0.7596, 0.8089, 0.8194], ["Zr", 0.5135, 0.5948, 0.3174], ["O", 0.2473, 0.0874, 0.2432], ["O", 0.3992, 0.4283, 0.9664], ["N", 0.3345, 0.5085, 0.1416], ["O", 0.9743, 0.4489, 0.7945], ["B", 0.48, 0.8312, 0.1075], ["O", 0.9137, 0.2475, 0.8922], ["N", 0.8929, 0.5115, 0.2882], ["Zr", 0.4691, 0.6063, 0.0361], ["N", 0.2067, 0.4212, 0.301], ["N", 0.4048, 0.5059, 0.6568], ["O", 0.8512, 0.066, 0.4871], ["O", 0.3095, 0.2868, 0.1028], ["B", 0.2507, 0.5135, 0.2325], ["O", 0.216, 0.0329, 0.5622], ["O", 0.1544, 0.5731, 0.7006], ["O", 0.6045, 0.7265, 0.4073], ["O", 0.8776, 0.7916, 0.8687], ["Zr", 0.3977, 0.1079, 0.1477], ["O", 0.496, 0.6354, 0.8536], ["O", 0.4889, 0.9589, 0.5375], ["Zr", 0.0834, 0.3107, 0.9228], ["O", 0.2849, 0.9743, 0.8147], ["O", 0.084, 0.7839, 0.1053], ["O", 0.3558, 0.5972, 0.4192], ["O", 0.6084, 0.1991, 0.4725], ["O", 0.0537, 0.2255, 0.0888], ["N", 0.4568, 0.7383, 0.1924]]}, "run_times": ["r²SCAN and HSE06 on the channel's crystal in our DFT code (8 atoms): 8 s on 16 vCPUs (Intel Xeon).", "melt, quench and vibrations of the glass with PET-MAD, 6 runs (107 atoms): 848 to 1,834 s each on 4 vCPUs (AMD EPYC, Intel Xeon).", "r²SCAN relaxation of the glass in our DFT code, 6 runs (107 atoms): 286 to 743 s each on 16 vCPUs (Intel Xeon).", "levels of the glass in our DFT code, once with HSE06 and twice with dielectric-dependent PBE0, 6 runs (107 atoms): 267 to 460 s each on 16 vCPUs (Intel Xeon).", "melt and quench of the insulator on the channel with PET-MAD, 10 runs (286 atoms): 586 to 2,228 s each on 16 vCPUs (AMD EPYC, Intel Xeon).", "r²SCAN relaxation of the stack in our DFT code, 10 runs (382 atoms): 258 to 573 s each on 16 vCPUs (Intel Xeon)."]}